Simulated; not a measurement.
{"formula": "GaAlP2", "space_group": "P-4m2", "property": "point defect", "of": {"defect": "P on Al's site"}, "method": {"name": "r²SCAN supercell at one k-point, searched from several starting structures in PBEsol, corrected for its size, and set against HSE06's band edges", "program": "VASP 6.6.1, with our DFT code for the band edges and the permittivity, and pydefect 0.10.1 for the correction", "known_error": "This sort of defect wasn't checked systematically, but donors' levels deeper than 0.1 eV were 0.4 eV from measured ones on average, and anion vacancies' 0.6 eV; formation energies were 0.5 eV off for Schottky and Frenkel pairs, nearly all in halides, and a like calculation of neutral oxygen vacancies was 0.8 eV off."}, "notes": ["Charges from +2 to −4 were calculated, in a supercell of 48 atoms whose images lie 10.2 Å apart. There, at one mean-value k-point, away from Γ, VASP relaxed 23 defect structures with PBEsol, and then, with r²SCAN, the best at each charge that the defect held. A relaxation stops, often at its first step in the second functional, once it is predicted to gain under 4 meV more in the first or 8 meV in the second, and that gain is counted. One that runs out of steps may have up to 50 meV left. The size correction (after Kumagai and Oba) uses a static permittivity of 10.4 to 10.5 by axis.", "The remaining notes are on the crystal's structure and ground state.", "The gap in r²SCAN is typically 20 to 30% too narrow, by our tests."], "caution": "Some of these results are doubtful; see the notes after them.", "structure": {"cell": {"a": 3.867, "c": 5.464}, "sites": [["Ga", "1a", 0, 0, 0], ["Al", "1c", 0.5, 0.5, 0.5], ["P", "2g", 0, 0.5, 0.2501]], "relaxed_in": "r²SCAN", "starting_structure": "a calculated one from the Materials Project"}, "values": {"host_band_gap_eV": 2.29, "stable_charges": [2, 1, 0, -1], "transition_levels": [{"charges": "+2/+1", "above_valence_band_eV": 1.16, "below_conduction_band_eV": 1.13}, {"charges": "+1/0", "above_valence_band_eV": 1.46, "below_conduction_band_eV": 0.82}, {"charges": "0/-1", "above_valence_band_eV": 2.17, "below_conduction_band_eV": 0.12}], "formation_energy_with_fermi_level_at_valence_band_top_eV": {"+2": -0.6, "+1": 0.56, "0": 2.02, "-1": 4.19, "-2": 6.63, "-3": 9.71}, "formation_energy_with_fermi_level_in_mid_gap_eV": 1.69, "growth_for_these_energies": {"favours_the_defect": "most", "chemical_potentials_from_elements_at_0_K_eV": {"P": 0.0, "Al": -1.49}, "in_equilibrium_with": ["elemental P", "solid GaP from the Materials Project"]}, "opposite_growth": {"chemical_potentials_from_elements_at_0_K_eV": {"P": -1.05, "Al": -0.44}, "in_equilibrium_with": ["elemental Ga", "solid AlP from the Materials Project"], "adds_to_formation_energy_eV": 2.1}, "unpaired_electrons": {"+2": 0, "+1": 1, "0": 0, "-1": 1}, "capture_of_a_carrier": {"charge_before": 1, "captures": "hole", "zero_phonon_line_eV": 1.16, "relaxation_energy_eV": 0.28, "mean_phonon_energy_meV": 38, "huang_rhys_factor": 7.3, "classical_barrier_to_nonradiative_capture_eV": 0.7, "emission_peak_if_radiative_eV": 0.88, "emission_width_at_300_K_eV": 0.31}}, "ground_state": {"method": "r²SCAN", "program": "our DFT code", "energy_above_hull_meV_per_atom": 4, "magnetic_order": "none"}, "notes_on_the_results": {"notes": ["Aligned by the mean electrostatic potential, HSE06's valence-band top lies 0.29 eV below r²SCAN's, and its conduction-band bottom 0.11 eV above r²SCAN's, whose gap is 1.89 eV with the supercell's settings. Unless it is said below, a deep level stays put while those edges move, so its depth changes by that edge's shift.", "At a charge of +2, it has 4 P at 2.25 Å, where Al had 4 P at 2.37 Å. At a charge of +1, with one unpaired electron and 77% of the atoms' spin on four P, it has 4 P at 2.29 to 2.34 Å, where Al had 4 P at 2.37 Å. At a charge of 0, it has 3 P at 2.23 Å, where Al had 4 P at 2.37 Å (of which 1 P is now 3.51 Å away), and lies 1.2 Å off the site. At a charge of −1, with one unpaired electron and 67% of the atoms' spin on two P, it has 3 P at 2.19 to 2.47 Å, where Al had 4 P at 2.37 Å (of which 1 P is now 3.46 Å away), and lies 1.2 Å off the site.", "These energies put the crystal 4 meV per atom above its competing phases of other formulas, which is within the functional's error, so it is taken as level with them, which narrows the chemical potentials' range or fixes them.", "At a charge of +1 the defect can capture a hole from the valence-band top, which frees 1.16 eV. The atoms then move, by 1.5 amu^½ Å in mass-weighted distance, and give 0.28 eV to phonons, so the emission peaks at 0.88 eV. Of that relaxation, 0.05 eV is the correction for the cell's size, mostly for the ions' polarisation beyond it. The motion and its forces are only those within the cell. By the forces that set off that motion, the phonons' mean energy is 38 meV, and so the Huang–Rhys factor is 7.3. That makes the band 0.24 eV wide at half its height in the cold, and 0.31 eV at 300 K. The two states' parabolas cross 0.70 eV up, which is the classical barrier to capture without light. Any error in HSE06's gap passes into these energies. Stiff modes rule the phonons' mean energy, so the Huang–Rhys factor is a lower bound. In our tests in GaN, this method's emission peaks were 0.15 to 0.9 eV too low.", "With the Fermi level at the valence-band top, the formation energy is 13.05 eV at a charge of −4. By these runs that charge is never stable, and in a larger cell the defect may not keep it.", "With the Fermi level less than 0.30 eV above the valence-band top its energy is below zero, so it would form until it had pushed the Fermi level back.", "The size correction reaches 1.6 eV, so the energy at a charge of −3 is less sure. Only the nearest neighbours are listed, so longer bonds may be left out.", "Another form of this crystal is 1 meV per atom lower, so this one may be unstable to a distortion that this supercell can't hold."]}, "run_times": {"this_property": ["Our DFT code, r²SCAN single point (4 atoms, 108 k-points): 3 s on 4 vCPUs (AMD EPYC 9R45).", "Our DFT code, HSE06 single point with band energies (4 atoms, 108 k-points, bands at 1 k-point): 12 s on 16 vCPUs (Intel Xeon).", "Our DFT code, r²SCAN single point with band energies (4 atoms, 216 k-points, bands at 4 k-points): 5 s on 4 vCPUs (Intel Xeon 6975P-C).", "Our DFT code, r²SCAN DFPT Γ-point phonons, permittivity and Born charges with their ground state (4 atoms, 245 k-points, 700-point k-mesh for the density and further k-points of its own for the field's response): 22 s on 4 vCPUs (Intel Xeon 6975P-C).", "pydefect, finite-size charge corrections, 27 runs: 1 to 3 s each on 4 vCPUs (AMD EPYC), summing to 55 s.", "Its runs, timed or not, include those on the perfect crystal, and any on an element, but not those behind its hull of competing phases."]}}